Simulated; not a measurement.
{"formula": "Rb3TeO4F", "space_group": "P-43m", "property": "orbital make-up of the electronic states", "method": {"name": "r²SCAN, with Löwdin's projections of the states", "program": "our DFT code", "known_error": "In our tests on 61 crystals, our DFT code and VASP agreed within 0.05 eV on a centre and 1 point on a share nine times in ten, but another choice of orbitals often changes a share by 10 to 60% of itself, and typically moves a centre by 0.1 eV, or by 0.3 for an early metal's d and 0.7 for a metal's p."}, "notes": ["Our DFT code projects the states on free atoms' orbitals, made orthogonal by Löwdin's method, and our own script averages over energy, so counts and shares are approximate.", "A shell's centre is the mean energy of the middle 80% of its filled states, over all its element's atoms, and its marks are the means around their 10% and 90% points. Its count includes its share of the bonds, so a formally empty shell has one too.", "What a shell has below the lowest energy that is counted, as in the 2s bands of N, O and F, is left out, so its count can be short.", "Energies are from the valence-band top, and states are counted down to −12 eV, or −17 for Rb 4p and Te 5s. A shell may have gaps between its marks, so its centre is a mean and needn't be a level. Weight in a distant band can pull a mark far out, and the centre too.", "The shares of the highest filled and the lowest empty state are means over any states that are degenerate with them. Those within 0.3 eV can differ, since a flatter band nearby can outweigh that state.", "These states are calculated without spin–orbit coupling, which would split Rb 4p and Te 5p.", "The remaining notes are on the crystal's structure and ground state.", "The gap in r²SCAN is typically 20 to 30% too narrow, by our tests."], "caution": "Some of these results are doubtful; see the notes after them.", "structure": {"cell": {"a": 5.896}, "sites": [["Rb", "3c", 0, 0.5, 0.5], ["Te", "1a", 0, 0, 0], ["O", "4e", 0.1783, 0.1783, 0.1783], ["F", "1b", 0.5, 0.5, 0.5]], "relaxed_in": "r²SCAN", "starting_structure": "a calculated one, made by putting other elements into a structure from the Materials Project or the Crystallography Open Database and relaxing it with the learned potential PET-OMat"}, "values": {"filled_shells": {"Rb 4p": {"electrons_per_atom": 6.0, "centre_eV": -7.98, "lower_mark_eV": -8.2, "upper_mark_eV": -7.7}, "Te 5s": {"electrons_per_atom": 0.7, "centre_eV": -7.5, "lower_mark_eV": -8.4, "upper_mark_eV": -7.1}, "Te 5p": {"electrons_per_atom": 1.4, "centre_eV": -3.52, "lower_mark_eV": -3.6, "upper_mark_eV": -3.0}, "O 2p": {"electrons_per_atom": 5.0, "centre_eV": -1.25, "lower_mark_eV": -4.1, "upper_mark_eV": -0.2}, "F 2p": {"electrons_per_atom": 5.8, "centre_eV": -0.15, "lower_mark_eV": -0.3, "upper_mark_eV": 0.0}}, "shares_within_0.3_eV_of_the_valence_band_top_percent": {"F 2p": 54, "O 2p": 43, "the rest": 3}, "shares_within_0.3_eV_of_the_conduction_band_bottom_percent": {"O 2p": 30, "Te 5s": 17, "the rest": 52}, "shares_of_the_highest_filled_state_percent": {"F 2p": 96, "O 2p": 1, "the rest": 2}, "shares_of_the_lowest_empty_state_percent": {"O 2p": 26, "Te 5s": 14, "the rest": 60}}, "ground_state": {"method": "r²SCAN", "program": "our DFT code", "energy_above_hull_meV_per_atom": 18, "magnetic_order": "none"}, "notes_on_the_results": {"notes": ["The highest energy at which Rb 4p holds most of the states is −7.71 eV, and the next band begins 0.15 eV above that.", "The rest of the states lies in shells that aren't named, such as most elements' outer s, or in no orbital, as between the atoms. At the conduction-band bottom it is so large that the named shells are a poor description. Most metals' empty p shells aren't projected on, so their neighbours' counts and shares take in part of that weight."]}, "run_times": {"this_property": ["Our DFT code, r²SCAN single point with density of states (9 atoms, 5×5×5 k-mesh, 10×10×10 k-mesh for the density of states): 9 s on 16 vCPUs (Intel Xeon)."]}}